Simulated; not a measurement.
{"property": "hyperfine couplings of a paramagnetic defect, as ESR and ENDOR would see them", "host": "β-Ga₂O₃", "formula": "Ga2O3", "defect": "Be on a site of Ga next to an interstitial H", "symbol": "Be_Ga–H_i", "charge": 1, "spin_S": "1/2", "lies_on": "site 1 of Ga's 2 kinds (4 O at a mean 1.84 Å in the crystal)", "method": "Every coupling is calculated by DFT, and not measured, in the plane-wave PAW program VASP 6.6.1 (a patched build), with the tensors as in Szász, Hornos, Marsman and Gali (Phys. Rev. B 88, 075202). Each is under its method's name: the screened hybrid HSE06; DD-PBE0, an unscreened hybrid with a share of 1/ε∞ = 0.265 of exact exchange (with ε∞ from r²SCAN in our DFT code); the meta-GGA r²SCAN; or the GGA PBEsol. With less exact exchange a trapped carrier tends to spread further. The cell has 170 sites, on r²SCAN's lattice from our DFT code, with the Γ point alone, a cutoff of 405 eV and the PAW files Be_sv, Ga_d_GW, H and O. The starting structure and the spin came from an earlier search over sites, shapes and spins, in r²SCAN and HSE06 in our DFT code. HSE06 relaxed it at that spin, aiming at forces under 0.05 eV/Å. Each method was then made self-consistent at that one structure and spin, from HSE06's orbitals. The contact term includes VASP's perturbative term for the core's polarisation at O, which VASP finds with a GGA's potential in every method. It leaves out the frozen core's polarisation at Ga. The calculation is scalar-relativistic, with no spin–orbit coupling, and so has no g shift and no orbital term. It has no vibrations either. Nuclear spins, moments and abundances are from EasySpin's table, after Stone (IAEA INDC(NDS)-0658 and 0650).", "lab_check": "For nuclei other than transition-metal guests' own, the method passed its check against 73 measured couplings of 45 centres: HSE06's median error in a coupling's size was 7%, with 65 within 30%. DD-PBE0's was 7%, r²SCAN's 10% and PBEsol's 19%. HSE06's median error in 16 measured quadrupole couplings' sizes was 8%, and 58 of 71 centres had the point group of their source's model. Signs weren't checked, and many of the measured values were read from abstracts or from others' tables. Another 8 measured centres have no finished calculation.", "known_error": "In tests in HSE06 on a few centres, the largest coupling of the atom with the most spin changed by up to 7% in a cell twice as large (5 centres, in SiC, AlN, Si₃N₄ and HfO₂), by up to 3% with a higher cutoff and finer grids (9 centres), and by under 1% when relaxed further (10). In the first two of those tests, weaker couplings changed by up to 11% and 6%. All of those were at the Γ point. For five more centres in smaller cells of InGaZnO₄, In₂O₃ and ZnO, three of them at a mean-value point, the higher cutoff and finer grids changed none by over 4%. In narrower gaps the spin reaches further, and the errors are larger: for Se⁺ in Si, in PBEsol, 512 sites on a mesh changed the nearest Si's coupling by about 20%, and a weaker one by over a factor of two. Each PAW file was tested on a few small radicals or free ions, against all-electron X2C in PySCF in the same functional, with the coupling's operator by our own code. Each isotope below has VASP's error in a for the worst test with s-like spin, and for the worst with pure p or d spin, whose a comes from polarisation alone, where there was such a test. Those errors are percentages of the all-electron HSE06 value, and a positive one lies on the side away from zero. With p or d spin, much of r²SCAN's and PBEsol's difference from HSE06 in a is this error in the core's treatment, so b and the atoms' spins compare the functionals more fairly. The field gradients weren't tested in that way. Quadrupole couplings of B, Zn, Ga, Ge and In may be somewhat off. Searching 61 defects again, with three times the random moves, found a lower state at 7 of their 183 stable charges (4%).", "definitions": "Couplings are for H = S·A·I, with the state's whole spin S, and include the sign of the isotope's magnetic moment. The isotropic part a is the contact term. The axial part b is half of the dipolar principal value of largest size, so an axial tensor has a + 2b along its axis and a − b across it. At g = 2, 28.0 MHz splits a line by 1 mT. Vzz is the electric field gradient's principal value of largest size, and η is |Vxx − Vyy|/|Vzz|. In the methods other than HSE06, b and Vzz are from the principal values whose axes lie nearest to HSE06's. An atom's spin is the net spin, in electrons, of all the space that is nearer to it than to any other atom, so a vacancy's is shared among its neighbours. The parts by angular momentum are those within its PAW sphere, which misses much of a diffuse orbital and can take in some of a neighbour's. Places are in Å from the defect's middle. They and the axes are in the Cartesian frame of the primitive cell below. A small v is a vacancy.", "notes": ["The quadrupole coupling of Be may be somewhat too large, through its PAW file.", "In r²SCAN the a of Be is a little rough. "], "structure_in_HSE06": {"in_words": "One H lies between the sites, with 1 O at 0.97 Å. One Be lies on a 4-fold site of Ga, with 4 O at 1.58 to 1.79 Å. Those two atoms are 2.12 Å apart.", "atoms_as_element_x_y_z_spin": ["H 0.70 0.12 0.78 0.00", "Be -0.70 -0.12 -0.78 -0.01", "O -0.25 0.02 0.94 0.01", "O -1.62 -1.41 -0.89 0.00", "O 0.59 -0.05 -1.80 0.00", "O -1.57 1.36 -1.00 0.73", "O 2.19 1.46 0.02 0.00", "O 2.20 -1.53 0.01 0.00", "Ga -0.59 1.54 2.41 0.00", "Ga 2.73 1.50 1.78 0.00", "O 1.31 1.47 3.00 0.00", "Ga -0.58 -1.59 2.38 0.00", "Ga 2.53 -0.04 -1.18 0.00", "O -1.16 1.49 -3.36 0.22"]}, "spin_on_all_atoms_by_element": {"HSE06": {"Be": -0.01, "Ga": -0.02, "H": 0.0, "O": 1.03}, "DD-PBE0": {"Be": -0.01, "Ga": -0.02, "H": 0.0, "O": 1.03}, "r²SCAN": {"Be": -0.01, "Ga": -0.02, "H": 0.0, "O": 1.03}, "PBEsol": {"Be": 0.0, "Ga": -0.02, "H": 0.0, "O": 1.02}}, "isotopes": {"⁹Be": {"I": "3/2", "γ/2π_MHz/T": -5.983, "Q_barn": 0.0529, "natural_abundance_percent": 100.0, "tests_on_radicals": {"with s-like spin": {"all_electron_a_in_HSE06_MHz": -180, "VASP's_error_percent": {"HSE06": 0, "r²SCAN": -8, "PBEsol": 1}}, "VASP's_error_in_b_in_HSE06_percent": -4}}, "¹H": {"I": "1/2", "γ/2π_MHz/T": 42.577, "natural_abundance_percent": 99.9885, "tests_on_radicals": {"with s-like spin": {"all_electron_a_in_HSE06_MHz": 1440, "VASP's_error_percent": {"HSE06": 0, "r²SCAN": 1, "PBEsol": 0}}}}, "¹⁷O": {"I": "5/2", "γ/2π_MHz/T": -5.774, "Q_barn": -0.0256, "natural_abundance_percent": 0.038, "tests_on_radicals": {"with s-like spin": {"all_electron_a_in_HSE06_MHz": -275, "VASP's_error_percent": {"HSE06": 3, "r²SCAN": 15, "PBEsol": 6}}, "with pure p spin": {"all_electron_a_in_HSE06_MHz": -58.8, "VASP's_error_percent": {"HSE06": 5, "r²SCAN": 69, "PBEsol": 19}}, "VASP's_error_in_b_in_HSE06_percent": 2}}, "⁶⁹Ga": {"I": "3/2", "γ/2π_MHz/T": 10.248, "Q_barn": 0.171, "natural_abundance_percent": 60.108, "tests_on_radicals": {"with s-like spin": {"all_electron_a_in_HSE06_MHz": 1783, "VASP's_error_percent": {"HSE06": -1, "r²SCAN": -3, "PBEsol": 0}}, "with pure p spin": {"all_electron_a_in_HSE06_MHz": -310, "VASP's_error_percent": {"HSE06": 22, "r²SCAN": 31, "PBEsol": 5}}, "VASP's_error_in_b_in_HSE06_percent": -2}}}, "about_the_shells": "No symmetry was imposed on the runs. The approximate point group has those of the crystal's operations that keep the nearby atoms within 0.07 Å (0.2 Å in a flexible network, if its bonds match), and the main spins and their couplings within 15%, in HSE06 or on a mesh if one was run. Spins and tensors are averaged over it, since the supercell and its k-point often have less symmetry than the defect. Where they split like nuclei by more than that, the group found is too low. A shell is the nuclei of one element that lie about as far from the defect's middle and whose principal values match within about 5% of the largest, by symmetry or by chance. Its values are their mean, and its place, neighbours and axis are those of one of them. Only the defect's own atoms, those with the most spin and the most strongly coupled are given, and none that lies nearly as close to the defect's image in the next cell. The values are for one frozen structure, whose spin can be gathered on fewer atoms than ESR finds. A real centre that hops or tunnels between like distortions shows their average, and one on another of the host's sites may differ.", "approximate_point_group": "C1", "shells": [{"nucleus": "⁹Be", "count": 1, "role": "the defect's own", "place_Å": "-0.70 -0.12 -0.78", "from_the_nearest_atom_with_the_most_spin_Å": 1.73, "neighbours": "4 O at 1.58 to 1.79 Å", "spin_on_each_atom": {"HSE06": -0.006, "DD-PBE0": -0.006, "r²SCAN": -0.006, "PBEsol": -0.004}, "spin_in_its_sphere_in_HSE06": {"s": -0.002, "p": -0.006}, "isotropic_a_MHz": {"HSE06": 2.81, "DD-PBE0": 2.83, "r²SCAN": 2.81, "PBEsol": 1.9}, "axial_b_MHz": {"HSE06": -1.2, "DD-PBE0": -1.22, "r²SCAN": -1.04, "PBEsol": -0.87}, "principal_values_in_HSE06_MHz": [4.22, 3.79, 0.41], "axis_of_b_in_HSE06": "-0.50 0.85 -0.13", "quadrupole_coupling_eQVzz/h_MHz": {"HSE06": -0.87, "DD-PBE0": -0.87, "r²SCAN": -0.79, "PBEsol": -0.75}, "η_in_HSE06": 0.89}, {"nucleus": "¹H", "count": 1, "role": "the defect's own", "place_Å": "0.70 0.12 0.78", "from_the_nearest_atom_with_the_most_spin_Å": 3.14, "neighbours": "1 O at 0.97 Å", "spin_on_each_atom": {"HSE06": 0.001, "DD-PBE0": 0.001, "r²SCAN": 0.001, "PBEsol": 0.001}, "isotropic_a_MHz": {"HSE06": -0.48, "DD-PBE0": -0.47, "r²SCAN": -0.79, "PBEsol": -0.67}, "axial_b_MHz": {"HSE06": 1.97, "DD-PBE0": 2.0, "r²SCAN": 1.8, "PBEsol": 1.59}, "principal_values_in_HSE06_MHz": [3.46, -3.41, -1.5], "axis_of_b_in_HSE06": "0.82 -0.33 0.46"}, {"nucleus": "¹⁷O", "count": 1, "role": "the one with the most spin in HSE06", "place_Å": "-1.57 1.36 -1.00", "neighbours": "1 Be at 1.73 Å and 2 Ga at 1.93 to 2.11 Å", "spin_on_each_atom": {"HSE06": 0.734, "DD-PBE0": 0.747, "r²SCAN": 0.645, "PBEsol": 0.534}, "spin_in_its_sphere_in_HSE06": {"s": 0.014, "p": 0.609}, "isotropic_a_MHz": {"HSE06": -67.8, "DD-PBE0": -69.2, "r²SCAN": -97.6, "PBEsol": -35.0}, "core's_part_of_a_in_HSE06_MHz": 98.3, "axial_b_MHz": {"HSE06": -114, "DD-PBE0": -116, "r²SCAN": -101, "PBEsol": -82.1}, "principal_values_in_HSE06_MHz": [-297, 47.5, 45.7], "axis_of_b_in_HSE06": "-0.22 -0.07 0.97", "quadrupole_coupling_eQVzz/h_MHz": {"HSE06": -9.93, "DD-PBE0": -10.2, "r²SCAN": -7.9, "PBEsol": -5.14}, "η_in_HSE06": 0.24}, {"nucleus": "¹⁷O", "count": 1, "place_Å": "-1.16 1.49 -3.36", "from_the_nearest_atom_with_the_most_spin_Å": 2.41, "neighbours": "3 Ga at 1.87 to 1.99 Å", "spin_on_each_atom": {"HSE06": 0.222, "DD-PBE0": 0.214, "r²SCAN": 0.251, "PBEsol": 0.26}, "spin_in_its_sphere_in_HSE06": {"s": 0.008, "p": 0.196}, "isotropic_a_MHz": {"HSE06": -50.0, "DD-PBE0": -50.2, "r²SCAN": -56.5, "PBEsol": -32.5}, "core's_part_of_a_in_HSE06_MHz": 32.2, "axial_b_MHz": {"HSE06": -37.8, "DD-PBE0": -36.6, "r²SCAN": -41.7, "PBEsol": -41.4}, "principal_values_in_HSE06_MHz": [-126, -12.2, -12.1], "axis_of_b_in_HSE06": "-0.23 -0.02 0.97", "quadrupole_coupling_eQVzz/h_MHz": {"HSE06": 1.45, "DD-PBE0": 1.59, "r²SCAN": 0.94, "PBEsol": 0.92}, "η_in_HSE06": 0.01}, {"nucleus": "⁶⁹Ga", "count": 1, "place_Å": "-0.64 2.98 -0.56", "from_the_nearest_atom_with_the_most_spin_Å": 1.93, "neighbours": "4 O at 1.81 to 1.93 Å", "spin_on_each_atom": {"HSE06": -0.007, "DD-PBE0": -0.007, "r²SCAN": -0.007, "PBEsol": -0.004}, "spin_in_its_sphere_in_HSE06": {"s": -0.004, "p": -0.009, "d": 0.003}, "isotropic_a_MHz": {"HSE06": -66.4, "DD-PBE0": -66.3, "r²SCAN": -67.8, "PBEsol": -57.7}, "axial_b_MHz": {"HSE06": -1.17, "DD-PBE0": -1.2, "r²SCAN": -1.38, "PBEsol": -1.21}, "principal_values_in_HSE06_MHz": [-68.7, -66.3, -64.2], "quadrupole_coupling_eQVzz/h_MHz": {"HSE06": 30.7, "DD-PBE0": 31.1, "r²SCAN": 27.7, "PBEsol": 25.4}, "η_in_HSE06": 0.84}, {"nucleus": "⁶⁹Ga", "count": 1, "place_Å": "-3.67 1.48 -1.21", "from_the_nearest_atom_with_the_most_spin_Å": 2.11, "neighbours": "6 O at 1.91 to 2.11 Å", "spin_on_each_atom": {"HSE06": -0.006, "DD-PBE0": -0.005, "r²SCAN": -0.006, "PBEsol": -0.005}, "spin_in_its_sphere_in_HSE06": {"s": -0.002, "p": -0.004, "d": -0.001}, "isotropic_a_MHz": {"HSE06": -34.3, "DD-PBE0": -33.9, "r²SCAN": -36.1, "PBEsol": -34.9}, "axial_b_MHz": {"HSE06": -0.38, "DD-PBE0": -0.38, "r²SCAN": -0.65, "PBEsol": -0.49}, "principal_values_in_HSE06_MHz": [-35.0, -34.0, -33.7], "axis_of_b_in_HSE06": "0.98 -0.11 0.15", "quadrupole_coupling_eQVzz/h_MHz": {"HSE06": 15.8, "DD-PBE0": 16.0, "r²SCAN": 13.8, "PBEsol": 12.1}, "η_in_HSE06": 0.87}, {"nucleus": "⁶⁹Ga", "count": 1, "place_Å": "-2.09 3.03 -3.87", "from_the_nearest_atom_with_the_most_spin_Å": 3.36, "neighbours": "4 O at 1.82 to 1.87 Å", "spin_on_each_atom": {"HSE06": -0.002, "DD-PBE0": -0.002, "r²SCAN": -0.002, "PBEsol": -0.001}, "spin_in_its_sphere_in_HSE06": {"s": -0.001, "p": -0.002, "d": 0.001}, "isotropic_a_MHz": {"HSE06": -26.1, "DD-PBE0": -25.3, "r²SCAN": -32.7, "PBEsol": -28.3}, "axial_b_MHz": {"HSE06": 0.45, "DD-PBE0": 0.44, "r²SCAN": 0.64, "PBEsol": 0.74}, "principal_values_in_HSE06_MHz": [-27.0, -26.2, -25.3], "quadrupole_coupling_eQVzz/h_MHz": {"HSE06": 21.7, "DD-PBE0": 21.7, "r²SCAN": 21.3, "PBEsol": 21.1}, "η_in_HSE06": 0.84}, {"nucleus": "⁶⁹Ga", "count": 1, "place_Å": "-2.10 -0.04 -3.86", "from_the_nearest_atom_with_the_most_spin_Å": 3.23, "neighbours": "4 O at 1.83 to 1.87 Å", "spin_on_each_atom": {"HSE06": -0.003, "DD-PBE0": -0.003, "r²SCAN": -0.003, "PBEsol": -0.002}, "spin_in_its_sphere_in_HSE06": {"s": -0.002, "p": -0.003, "d": 0.001}, "isotropic_a_MHz": {"HSE06": -26.1, "DD-PBE0": -25.3, "r²SCAN": -32.7, "PBEsol": -28.9}, "axial_b_MHz": {"HSE06": 0.55, "DD-PBE0": 0.54, "r²SCAN": 0.76, "PBEsol": 0.85}, "principal_values_in_HSE06_MHz": [-26.9, -26.4, -25.0], "axis_of_b_in_HSE06": "-0.11 0.22 0.97", "quadrupole_coupling_eQVzz/h_MHz": {"HSE06": 21.1, "DD-PBE0": 21.0, "r²SCAN": 20.7, "PBEsol": 20.6}, "η_in_HSE06": 0.7}], "agreement_between_methods": {"about": "Each is against HSE06. The overlap is 1 − Σ|s − s′|/Σ(|s| + |s′|) over all atoms, and is 1 where their spins are the same. The counts and the mean are over the shells above that have a principal value of 5 MHz or more in HSE06, and the mean is of the changes' sizes, in the principal value whose axis lies nearest to that of HSE06's largest. DD-PBE0 has nearly HSE06's share of exact exchange in this host, so their agreement is little test.", "DD-PBE0": {"overlap_of_the_atoms'_spins": 0.99, "shells_with_the_same_sign_of_a": "6 of 6", "same_strongest_shell": true, "mean_change_in_the_largest_principal_value_percent": 2}, "r²SCAN": {"overlap_of_the_atoms'_spins": 0.91, "shells_with_the_same_sign_of_a": "6 of 6", "same_strongest_shell": true, "mean_change_in_the_largest_principal_value_percent": 12}, "PBEsol": {"overlap_of_the_atoms'_spins": 0.81, "shells_with_the_same_sign_of_a": "6 of 6", "same_strongest_shell": true, "mean_change_in_the_largest_principal_value_percent": 13}}, "host_crystal": {"space_group": "C2/m", "primitive_cell_Å": ["0.0000 3.0398 0.0000", "-1.3888 0.0000 5.6410", "6.1283 -1.5199 0.0022"], "supercell_matrix": [[-2, -2, -1], [-4, 1, 0], [1, -1, -2]], "nearest_image_Å": 12.6}, "run_times": ["a rough start in PBEsol or PBEsol+U, an HSE06 relaxation, and the couplings in HSE06 and then in the three other methods, in VASP (171 atoms): 23,680 s on 32 vCPUs (Intel Xeon)."]}